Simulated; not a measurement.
{"formula": "SrCd2Sb2", "space_group": "P-3m1", "property": "an insulator's gap by self-consistent GW, with excitons in the screening", "method": {"name": "QSGW with the vertex, starting from the crystal as relaxed in r²SCAN+rVV10", "program": "VASP 6.6.1; our DFT code", "as_run": ["QSGW with the vertex, by VASP on top of our DFT code's G₀W₀, on the structure that r²SCAN+rVV10 relaxed in our DFT code, without spin–orbit coupling or phonons. Starting from HSE06, the levels and orbitals are iterated in both G and the screening, first plainly and then with the attraction between electrons and holes in the screening."], "by_quantity": ["band gap, least direct gap: QSGW with the vertex"], "in_general": "Quasiparticle self-consistent GW, with a vertex that adds the attraction between electrons and holes to its screening, and so removes most of plain QSGW's excess. A like method missed measured gaps by 0.3 eV on average over 101 crystals (Großmann and colleagues, 2025). Spin–orbit coupling and phonons, which both narrow gaps, are left out. Our DFT code calculates the first step and VASP the further cycles. Our own scripts extrapolate the first step in plane waves and k-points, add the cycles' change, corrected for their coarse mesh, and interpolate onto denser bands."}, "notes": ["QSGW with the vertex, by VASP on top of our DFT code's G₀W₀, on the structure that r²SCAN+rVV10 relaxed in our DFT code, without spin–orbit coupling or phonons. Starting from HSE06, the levels and orbitals are iterated in both G and the screening, first plainly and then with the attraction between electrons and holes in the screening.", "The attraction between electrons and holes makes the electrons screen more strongly, and that is what narrows the gap."], "structure": {"cell": {"a": 4.723, "c": 7.816}, "sites": [["Sr", "1a", 0, 0, 0], ["Cd", "2d", "1/3", "2/3", 0.3691], ["Sb", "2d", "1/3", "2/3", 0.7496]], "relaxed_in": "r²SCAN+rVV10", "starting_structure": "a measured one from the Crystallography Open Database"}, "values": {"band_gap_by_QSGW_with_the_vertex_in_eV": 0.75, "least_direct_gap_by_QSGW_with_the_vertex_in_eV": 0.79}, "notes_on_the_results": {"notes": ["Band gap by QSGW with the vertex: 0.75 eV, indirect, from Γ to a point near k = (0, 0, 0.18). At their nearest, the two edges' k-points lie 0.15 Å⁻¹ apart. The least direct gap is 0.79 eV, at Γ. Here k is in the reciprocal axes of the conventional cell.", "Between the two edge states HSE06 gives a gap of 0.64 eV, one step of GW from it gives 0.76, QSGW gives 0.82 and QSGW with the vertex gives 0.75.", "Spin–orbit coupling narrows r²SCAN's gap by 0.21 eV, which isn't included."], "on_the_method": {"caveats": ["The vertex's step is from 9 k-points, with 21 filled bands and 52 empty ones. The numerical error is about ±0.12 eV, its largest part from the first step's extrapolations."], "uncertainty_of_the_calculation": {"band gap": "0.12 eV"}}}, "run_times": {"this_calculation": ["Our DFT code, G₀W₀@HSE06 quasiparticle energies with their ground state, 5 runs (5 atoms): from 8 s (4 k-points, 415 bands, 105 eV screening cutoff) to 27 s (108 k-points, 383 bands, 100 eV screening cutoff) on 16 vCPUs (AMD EPYC), summing to 69 s.", "Our DFT code, G₀W₀@HSE06 quasiparticle energies with their ground state (5 atoms, 4 k-points, 383 bands, 100 eV screening cutoff): 14 s on 4 vCPUs (Intel Xeon).", "Our DFT code, r²SCAN+rVV10 single point with band energies, 2 runs (5 atoms, 196 k-points): 6 s (bands at 1 k-point) and 13 s (bands at 25 k-points) on 4 vCPUs (Intel Xeon).", "Our DFT code, r²SCAN single point, 2 runs (5 atoms): 5 s (75 k-points) and 6 s (288 k-points) on 4 vCPUs (AMD EPYC).", "Our DFT code, r²SCAN single point with band energies, 7 runs (5 atoms): from 6 s (196 k-points, bands at 18 k-points) to 13 s (196 k-points, bands at 117 k-points) on 4 vCPUs, summing to 56 s.", "Our DFT code, r²SCAN+SOC single point with band energies (5 atoms, 144 k-points, with a search for the band edges over many further k-points): 14 s on 16 vCPUs (Intel Xeon).", "Our DFT code, r²SCAN+SOC single point with band energies (5 atoms, 144 k-points, bands at 8 k-points): 21 s on 4 vCPUs (Intel Xeon)."]}}